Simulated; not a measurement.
{"formula": "Na2RuO3", "space_group": "C2/c", "property": "electric field gradients and quadrupole couplings", "method": {"name": "r²SCAN", "program": "dft", "known_error": "In our tests on 74 crystals, none a known magnet or with a U, 83 quadrupole couplings lay typically 10% from the measured ones, but small ones can be far off, and in four salts with nearly degenerate d orbitals Fe's Mössbauer splittings were mostly 1.6 to 3 times too large."}, "notes": ["The gradients are for atoms at rest. Vzz is the tensor's principal value of largest size. A coupling is the size of eQVzz/h, for the isotope's tabulated quadrupole moment Q (Stone, IAEA, INDC(NDS)-0833, 2021). A site's number counts its element's sites in the structure's order.", "The remaining notes are on the crystal's structure and ground state.", "r²SCAN can choose the wrong magnetic order, or give one to a crystal that really has none."], "caution": "Some of these results are doubtful; see the notes after them.", "structure": {"cell": {"a": 5.424, "b": 9.311, "c": 10.711, "beta": 99.79}, "sites": [["Na", "4c", 0.25, 0.25, 0], ["Na", "4e", 0, 0.5854, 0.25], ["Na", "8f", 0.2386, 0.4201, 0.5012], ["Ru", "4e", 0, 0.2525, 0.25], ["Ru", "4e", 0, 0.9173, 0.25], ["O", "8f", 0.0979, 0.0852, 0.1473], ["O", "8f", 0.1438, 0.4004, 0.146], ["O", "8f", 0.1446, 0.2295, 0.6466]], "relaxed_in": "r²SCAN", "starting_structure": "a measured one from the Crystallography Open Database"}, "values": {"sites": {"Na1": {"Vzz_1e21_V_per_m2": -1.96, "asymmetry": 0.23, "isotope": "23Na", "quadrupole_coupling_size_MHz": 4.94, "highest_NQR_line_MHz": 2.49}, "Na2": {"Vzz_1e21_V_per_m2": 0.96, "asymmetry": 0.21, "Vzz_axis": "at 65° to its shortest bond (to O)", "isotope": "23Na", "quadrupole_coupling_size_MHz": 2.42, "highest_NQR_line_MHz": 1.22}, "Na3": {"Vzz_1e21_V_per_m2": -1.22, "asymmetry": 0.57, "isotope": "23Na", "quadrupole_coupling_size_MHz": 3.08, "highest_NQR_line_MHz": 1.62}, "Ru1": {"Vzz_1e21_V_per_m2": 9.43, "asymmetry": 0.19, "isotope": "101Ru", "quadrupole_coupling_size_MHz": 105, "highest_NQR_line_MHz": 31.2}, "Ru2": {"Vzz_1e21_V_per_m2": 8.83, "asymmetry": 0.21, "isotope": "101Ru", "quadrupole_coupling_size_MHz": 98.2, "highest_NQR_line_MHz": 29.2}, "O1": {"Vzz_1e21_V_per_m2": -5.74, "asymmetry": 0.67, "isotope": "17O", "quadrupole_coupling_size_MHz": 3.55, "highest_NQR_line_MHz": 0.994}, "O2": {"Vzz_1e21_V_per_m2": -5.97, "asymmetry": 0.88, "isotope": "17O", "quadrupole_coupling_size_MHz": 3.69, "highest_NQR_line_MHz": 0.997}, "O3": {"Vzz_1e21_V_per_m2": -5.86, "asymmetry": 0.98, "isotope": "17O", "quadrupole_coupling_size_MHz": 3.63, "highest_NQR_line_MHz": 0.964}}}, "ground_state": {"method": "r²SCAN", "program": "dft", "energy_above_hull_meV_per_atom": 0, "magnetic_order": "antiferromagnetic"}, "notes_on_the_results": {"notes": ["The gradients are those of the magnetic state, whose order, uneven filling of the orbitals or slight distortion can give a site a gradient or an asymmetry that the structure's symmetry forbids. Where it makes a site's atoms differ, the largest is given. Vzz runs from −1.96 to −1.88 at Na1 and from −1.22 to +1.16 at Na3. An NQR line leaves out the hyperfine field of that order, which would split it.", "Where the asymmetry is near 1, Vzz's sign and axis say little.", "The remaining notes are on the crystal's structure and ground state.", "In its magnetic order, a distortion strains the crystal by up to 0.8% and shifts atoms by up to 0.05 Å, which is averaged out in the structure that is given.", "Without a U, the gap in r²SCAN of a compound with moments on an open d shell can be several times too narrow.", "The ground state leaves out spin–orbit coupling, which is strong on Ru, and can change or remove the moments, and with them the order and any gap."]}, "run_times": {"this_property": ["r²SCAN single point with electric field gradients (48 atoms, 72 k-points, spin-polarised): 1.8 min on 16 vCPUs (AMD EPYC)."]}}